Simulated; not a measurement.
{"formula": "Mn2V2O7", "space_group": "C2/m", "property": "lattice thermal conductivity", "of": {"temperature_K": 300}, "method": {"name": "harmonic phonons by finite displacements in r²SCAN+U", "program": "Our DFT code for the forces and phonopy 4.13 for the interpolation, with our own scripts for the force constants and sums", "known_error": "In our tests of r²SCAN, 11 of 136 crystals with a measured structure had an imaginary mode, and in 7 crystals whose lowest mode was at 20i to 73i cm⁻¹, VASP's lay within 9 cm⁻¹ of it."}, "notes": ["Wavevectors q are in the reciprocal axes of the conventional cell.", "The remaining notes are on the crystal's structure and ground state.", "In our tests on oxides of divalent Mn or Ni, the gap in r²SCAN with a U was mostly too narrow, by up to 1.8 eV.", "r²SCAN+U can choose the wrong magnetic order, or give one to a crystal that really has none."], "structure": {"cell": {"a": 6.583, "b": 8.743, "c": 4.983, "beta": 102.82}, "sites": [["Mn", "4g", 0, 0.311, 0], ["V", "4i", 0.2394, 0, 0.4013], ["O", "2c", 0, 0, 0.5], ["O", "4i", 0.4134, 0, 0.7189], ["O", "8j", 0.2324, 0.1624, 0.21]], "relaxed_in": "r²SCAN+U (U = 1.7 eV on Mn and 1 eV on V)", "starting_structure": "a measured one from the Crystallography Open Database"}, "values": {"conductivity_W_per_m_K": null}, "ground_state": {"method": "r²SCAN+U", "program": "our DFT code", "energy_above_hull_meV_per_atom": 0, "magnetic_order": "ferromagnetic"}, "notes_on_the_results": {"notes": ["No conductivity was calculated, since the Boltzmann equation needs every phonon to be real.", "There are imaginary modes at 2 of the 6 wavevectors that were calculated. The lowest calculated mode is 36i cm⁻¹ at q = (1/2, 1/2, 1/2). It has 52% of its kinetic energy on V and 42% on O, and moves the atoms mostly along a. O moves furthest. So the crystal would distort at 0 K, unless zero-point motion prevents it. Heat can make such a structure stable, which harmonic phonons can't show.", "The remaining notes are on the crystal's structure and ground state.", "The gap depends on the magnetic order: on the k-points of the final runs in r²SCAN+U, an order with opposed spins at +0.5 meV per Mn has a gap about 0.3 eV wider than the given order's."]}, "run_times": {"this_property": ["Our DFT code, r²SCAN+U single point, 90 runs (spin-polarised): from 13 s (11 atoms, 192 k-points) to 1.8 min (22 atoms, 96 k-points) on 16 vCPUs, summing to 51 min.", "Our DFT code, PBEsol+U single point, 2 runs (11 atoms, spin-polarised): 8 s (80 k-points) and 22 s (288 k-points) on 4 vCPUs (AMD EPYC).", "Our DFT code, PBEsol+U relaxation (11 atoms, 80 k-points, spin-polarised, 6 steps): 10 s on 16 vCPUs (AMD EPYC).", "Our DFT code, PBEsol+U single point with band energies, 2 runs (11 atoms, 288 k-points, spin-polarised): 8 s (bands at 37 k-points) and 16 s (bands at 145 k-points) on 16 vCPUs (AMD EPYC).", "Our DFT code, PBEsol+U DFPT permittivity and Born charges with their ground state (11 atoms, 160 k-points, 640-point k-mesh for the field's response in a reduced basis, 1,280-point k-mesh for the sum of the electric susceptibility, spin-polarised): 4.8 min on 16 vCPUs (AMD EPYC).", "phonopy, phonon spectrum and thermal properties from given force constants (11 atoms): 4 s on 4 vCPUs (AMD EPYC).", "phonopy, phonon density of states from given force constants (11 atoms): 2 s on 4 vCPUs (AMD EPYC).", "Together these used 15 vCPU-hours."]}}